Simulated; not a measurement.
{"property": "hyperfine couplings of a paramagnetic defect, as ESR and ENDOR would see them", "host": "zinc-blende InP", "formula": "InP", "defect": "Rh on a site of In", "symbol": "Rh_In", "charge": 0, "spin_S": "1", "method": "Every coupling is calculated by DFT, and not measured, in the plane-wave PAW program VASP 6.6.1 (a patched build), with the tensors as in Szász, Hornos, Marsman and Gali (Phys. Rev. B 88, 075202). Each is under its method's name: the screened hybrid HSE06; DD-PBE0, an unscreened hybrid with a share of 1/ε∞ = 0.103 of exact exchange (with ε∞ from r²SCAN in our DFT code); the meta-GGA r²SCAN; or the GGA PBEsol. With less exact exchange a trapped carrier tends to spread further. The cell has 216 sites, on r²SCAN's lattice from our DFT code, with one mean-value k-point, a cutoff of 400 eV and the PAW files In, P_GW and Rh_sv_GW. The starting structure and the spin came from an earlier search over sites, shapes and spins, in r²SCAN and HSE06 in our DFT code. HSE06 relaxed it at that spin, aiming at forces under 0.05 eV/Å. Each method was then made self-consistent at that one structure and spin, from HSE06's orbitals. To show the one k-point's error, which is probably smaller in the hybrids, PBEsol was also run on a 2×2×2 Monkhorst–Pack mesh. The contact term includes VASP's perturbative term for the core's polarisation at Rh, which VASP finds with a GGA's potential in every method. It leaves out the frozen core's polarisation at In and P. No quadrupole coupling is given for In, as the field gradient there depends too much on the PAW file or on spin–orbit coupling. No zero-field splitting is given, since this method can't give one for spins on heavier atoms or on separate anions. The calculation is scalar-relativistic, with no spin–orbit coupling, and so has no g shift and no orbital term. It has no vibrations either. Nuclear spins, moments and abundances are from EasySpin's table, after Stone (IAEA INDC(NDS)-0658 and 0650).", "lab_check": "For transition-metal guests' own nuclei, the method missed its check against 28 measured couplings: HSE06's median error in a coupling's size was 39%, with 8 within 30%. DD-PBE0's was 39%, r²SCAN's 51% and PBEsol's 48%. Even the 16 d³ and d⁵ ions of V to Fe, which have little orbital moment, were all too small in size in HSE06, by 30 to 57%. The 5 d⁷ and d⁸ ions of Co, Ni and Cu, whose orbital term is left out, were all too large, by 15 to 216%. For nuclei other than transition-metal guests' own, the method passed its check against 73 measured couplings of 45 centres: HSE06's median error in a coupling's size was 7%, with 65 within 30%. DD-PBE0's was 7%, r²SCAN's 10% and PBEsol's 19%. HSE06's median error in 16 measured quadrupole couplings' sizes was 8%, and 58 of 71 centres had the point group of their source's model. Signs weren't checked, and many of the measured values were read from abstracts or from others' tables. Another 8 measured centres have no finished calculation.", "known_error": "In tests in HSE06 on a few centres, the largest coupling of the atom with the most spin changed by up to 7% in a cell twice as large (5 centres, in SiC, AlN, Si₃N₄ and HfO₂), by up to 3% with a higher cutoff and finer grids (9 centres), and by under 1% when relaxed further (10). In the first two of those tests, weaker couplings changed by up to 11% and 6%. All of those were at the Γ point. For five more centres in smaller cells of InGaZnO₄, In₂O₃ and ZnO, three of them at a mean-value point, the higher cutoff and finer grids changed none by over 4%. In narrower gaps the spin reaches further, and the errors are larger: for Se⁺ in Si, in PBEsol, 512 sites on a mesh changed the nearest Si's coupling by about 20%, and a weaker one by over a factor of two. Each PAW file was tested on a few small radicals or free ions, against all-electron X2C in PySCF in the same functional, with the coupling's operator by our own code. Each isotope below has VASP's error in a for the worst test with s-like spin, and for the worst with pure p or d spin, whose a comes from polarisation alone, where there was such a test. Those errors are percentages of the all-electron HSE06 value, and a positive one lies on the side away from zero. With p or d spin, much of r²SCAN's and PBEsol's difference from HSE06 in a is this error in the core's treatment, so b and the atoms' spins compare the functionals more fairly. The field gradients weren't tested in that way. Quadrupole couplings of B, Zn, Ga, Ge and In may be somewhat off. Searching 47 defects again, with three times the random moves, found a state that was over 0.1 eV lower at 5 of their 154 stable charges (3%), all in oxides.", "definitions": "Couplings are for H = S·A·I, with the state's whole spin S, and include the sign of the isotope's magnetic moment. The isotropic part a is the contact term. The axial part b is half of the dipolar principal value of largest size, so an axial tensor has a + 2b along its axis and a − b across it. At g = 2, 28.0 MHz splits a line by 1 mT. Vzz is the electric field gradient's principal value of largest size, and η is |Vxx − Vyy|/|Vzz|. In the methods other than HSE06, b and Vzz are from the principal values whose axes lie nearest to HSE06's. An atom's spin is the net spin, in electrons, of all the space that is nearer to it than to any other atom, so a vacancy's is shared among its neighbours. The parts by angular momentum are those within its PAW sphere, which misses much of a diffuse orbital and can take in some of a neighbour's. Places are in Å from the defect's middle. They and the axes are in the Cartesian frame of the primitive cell below. A small v is a vacancy.", "notes": ["Another state, with S = 0, was relaxed too, and in HSE06 lies 0.02 eV above this one, which is too close to tell which is the ground state.", "Spin lies in the d shell of Rh. Except in high-spin d⁵ and octahedral d³, the missing orbital term can change its couplings by up to a factor of three, or even their sign."], "structure_in_HSE06": {"in_words": "One Rh lies on a 4-fold site of In, with 4 P at 2.30 to 2.36 Å.", "atoms_as_element_x_y_z_spin": ["Rh 0.00 0.00 0.00 0.96", "P -1.29 -1.33 1.35 0.03", "P 1.27 1.32 1.44 0.16", "P 1.28 -1.43 -1.33 0.16", "P -1.40 1.34 -1.34 0.20"]}, "spin_on_all_atoms_by_element": {"HSE06": {"In": 0.27, "P": 0.77, "Rh": 0.96}, "DD-PBE0": {"In": 0.3, "P": 0.85, "Rh": 0.85}, "r²SCAN": {"In": 0.28, "P": 0.84, "Rh": 0.88}, "PBEsol": {"In": 0.34, "P": 0.92, "Rh": 0.73}, "PBEsol on the mesh": {"In": 0.34, "P": 0.93, "Rh": 0.74}}, "isotopes": {"¹⁰³Rh": {"I": "1/2", "γ/2π_MHz/T": -1.348, "natural_abundance_percent": 100.0, "tests_on_radicals": {"with pure d spin": {"all_electron_a_in_HSE06_MHz": 95.3, "VASP's_error_percent": {"HSE06": 2, "r²SCAN": 7, "PBEsol": 1}}}}, "³¹P": {"I": "1/2", "γ/2π_MHz/T": 17.251, "natural_abundance_percent": 100.0, "tests_on_radicals": {"with s-like spin": {"all_electron_a_in_HSE06_MHz": 1159, "VASP's_error_percent": {"HSE06": 2, "r²SCAN": -4, "PBEsol": 3}}, "with pure p spin": {"all_electron_a_in_HSE06_MHz": 131, "VASP's_error_percent": {"HSE06": 14, "r²SCAN": -21, "PBEsol": 31}}, "VASP's_error_in_b_in_HSE06_percent": -1}}, "¹¹⁵In": {"I": "9/2", "γ/2π_MHz/T": 9.386, "Q_barn": 0.77, "natural_abundance_percent": 95.71, "tests_on_radicals": {"with s-like spin": {"all_electron_a_in_HSE06_MHz": 3007, "VASP's_error_percent": {"HSE06": -1, "r²SCAN": 1, "PBEsol": 4}}, "with pure p spin": {"all_electron_a_in_HSE06_MHz": -489, "VASP's_error_percent": {"HSE06": 8, "r²SCAN": 53, "PBEsol": 2}}, "VASP's_error_in_b_in_HSE06_percent": 2}}}, "about_the_shells": "No symmetry was imposed on the runs. The approximate point group has those of the crystal's operations that keep the nearby atoms within 0.07 Å (0.2 Å in a flexible network, if its bonds match), and the main spins and their couplings within 15%, in HSE06 or on a mesh if one was run. Spins and tensors are averaged over it, since the supercell and its k-point often have less symmetry than the defect. Where they split like nuclei by more than that, the group found is too low. A shell is the nuclei of one element that lie about as far from the defect's middle and whose principal values match within about 5% of the largest, by symmetry or by chance. Its values are their mean, and its place, neighbours and axis are those of one of them. Only the defect's own atoms, those with the most spin and the most strongly coupled are given, and none that lies nearly as close to the defect's image in the next cell. The values are for one frozen structure, whose spin can be gathered on fewer atoms than ESR finds. A real centre that hops or tunnels between like distortions shows their average, and one on another of the host's sites may differ.", "approximate_point_group": "Cs", "shells": [{"nucleus": "¹⁰³Rh", "count": 1, "role": "the defect's own and the one with the most spin in HSE06", "place_Å": "0.00 0.00 0.00", "neighbours": "4 P at 2.30 to 2.36 Å", "spin_on_each_atom": {"HSE06": 0.963, "DD-PBE0": 0.851, "r²SCAN": 0.879, "PBEsol": 0.734, "PBEsol on the mesh": 0.736}, "spin_in_its_sphere_in_HSE06": {"s": 0.001, "p": 0.048, "d": 0.777, "f": -0.001}, "isotropic_a_MHz": {"HSE06": 26.8, "DD-PBE0": 19.9, "r²SCAN": 27.9, "PBEsol": 10.5, "PBEsol on the mesh": 10.5}, "core's_part_of_a_in_HSE06_MHz": 8.25, "axial_b_MHz": {"HSE06": 9.11, "DD-PBE0": 8.13, "r²SCAN": 7.75, "PBEsol": 7.06, "PBEsol on the mesh": 5.76}, "principal_values_in_HSE06_MHz": [45.1, 22.2, 13.3], "axis_of_b_in_HSE06": "0.61 0.56 -0.56"}, {"nucleus": "³¹P", "count": 1, "place_Å": "-1.40 1.34 -1.34", "from_the_nearest_atom_with_the_most_spin_Å": 2.36, "neighbours": "1 Rh at 2.36 Å and 3 In at 2.57 to 2.58 Å", "spin_on_each_atom": {"HSE06": 0.196, "DD-PBE0": 0.196, "r²SCAN": 0.2, "PBEsol": 0.186, "PBEsol on the mesh": 0.181}, "spin_in_its_sphere_in_HSE06": {"s": 0.018, "p": 0.075, "d": 0.005}, "isotropic_a_MHz": {"HSE06": 177, "DD-PBE0": 163, "r²SCAN": 178, "PBEsol": 155, "PBEsol on the mesh": 137}, "axial_b_MHz": {"HSE06": 22.1, "DD-PBE0": 21.8, "r²SCAN": 21.4, "PBEsol": 19.7, "PBEsol on the mesh": 19.7}, "principal_values_in_HSE06_MHz": [221, 159, 151], "axis_of_b_in_HSE06": "0.57 -0.58 0.58"}, {"nucleus": "³¹P", "count": 2, "place_Å": "1.27 1.32 1.44", "from_the_nearest_atom_with_the_most_spin_Å": 2.33, "neighbours": "1 Rh at 2.33 Å and 3 In at 2.57 to 2.61 Å", "spin_on_each_atom": {"HSE06": 0.156, "DD-PBE0": 0.159, "r²SCAN": 0.159, "PBEsol": 0.154, "PBEsol on the mesh": 0.15}, "spin_in_its_sphere_in_HSE06": {"s": 0.011, "p": 0.057, "d": 0.006}, "isotropic_a_MHz": {"HSE06": 113, "DD-PBE0": 102, "r²SCAN": 115, "PBEsol": 96.2, "PBEsol on the mesh": 96.2}, "axial_b_MHz": {"HSE06": 18.0, "DD-PBE0": 18.0, "r²SCAN": 17.5, "PBEsol": 16.8, "PBEsol on the mesh": 15.6}, "principal_values_in_HSE06_MHz": [149, 99.5, 91.1], "axis_of_b_in_HSE06": "0.42 0.56 0.71"}, {"nucleus": "¹¹⁵In", "count": 1, "place_Å": "0.00 -2.93 2.93", "from_the_nearest_atom_with_the_most_spin_Å": 4.15, "neighbours": "4 P at 2.55 to 2.59 Å", "spin_on_each_atom": {"HSE06": 0.025, "DD-PBE0": 0.026, "r²SCAN": 0.025, "PBEsol": 0.027, "PBEsol on the mesh": 0.027}, "spin_in_its_sphere_in_HSE06": {"s": 0.007, "p": 0.017, "d": 0.003}, "isotropic_a_MHz": {"HSE06": 89.1, "DD-PBE0": 99.1, "r²SCAN": 101, "PBEsol": 112, "PBEsol on the mesh": 95.1}, "axial_b_MHz": {"HSE06": 5.37, "DD-PBE0": 5.33, "r²SCAN": 5.54, "PBEsol": 5.02, "PBEsol on the mesh": 5.33}, "principal_values_in_HSE06_MHz": [99.8, 84.1, 83.2], "axis_of_b_in_HSE06": "0.70 -0.50 0.50"}, {"nucleus": "¹¹⁵In", "count": 2, "place_Å": "2.88 -2.95 0.01", "from_the_nearest_atom_with_the_most_spin_Å": 4.12, "neighbours": "4 P at 2.55 to 2.57 Å", "spin_on_each_atom": {"HSE06": 0.025, "DD-PBE0": 0.027, "r²SCAN": 0.025, "PBEsol": 0.028, "PBEsol on the mesh": 0.025}, "spin_in_its_sphere_in_HSE06": {"s": 0.007, "p": 0.015, "d": 0.005}, "isotropic_a_MHz": {"PBEsol": 107, "PBEsol on the mesh": 81.3}, "axial_b_MHz": {"HSE06": 5.11, "DD-PBE0": 5.02, "r²SCAN": 5.02, "PBEsol": 4.73, "PBEsol on the mesh": 4.52}, "principal_values_in_HSE06_MHz": [92.4, 77.6, 76.6], "axis_of_b_in_HSE06": "0.50 -0.45 0.74"}, {"nucleus": "¹¹⁵In", "count": 2, "place_Å": "-0.04 2.93 2.96", "from_the_nearest_atom_with_the_most_spin_Å": 4.17, "neighbours": "4 P at 2.55 to 2.57 Å", "spin_on_each_atom": {"HSE06": 0.026, "DD-PBE0": 0.027, "r²SCAN": 0.026, "PBEsol": 0.028, "PBEsol on the mesh": 0.029}, "spin_in_its_sphere_in_HSE06": {"s": 0.005, "p": 0.016, "d": 0.006}, "isotropic_a_MHz": {"HSE06": 61.5, "DD-PBE0": 66.9, "r²SCAN": 69.2, "PBEsol": 73.9, "PBEsol on the mesh": 82.8}, "axial_b_MHz": {"HSE06": 5.62, "DD-PBE0": 5.55, "r²SCAN": 5.51, "PBEsol": 5.25, "PBEsol on the mesh": 5.14}, "principal_values_in_HSE06_MHz": [72.7, 56.6, 55.1], "axis_of_b_in_HSE06": "0.72 -0.47 -0.51"}, {"nucleus": "¹¹⁵In", "count": 2, "place_Å": "-2.94 2.91 0.00", "from_the_nearest_atom_with_the_most_spin_Å": 4.14, "neighbours": "4 P at 2.56 to 2.57 Å", "spin_on_each_atom": {"HSE06": 0.024, "DD-PBE0": 0.025, "r²SCAN": 0.023, "PBEsol": 0.026, "PBEsol on the mesh": 0.023}, "spin_in_its_sphere_in_HSE06": {"s": 0.005, "p": 0.011, "d": 0.006}, "isotropic_a_MHz": {"HSE06": 57.3, "DD-PBE0": 64.7, "r²SCAN": 65.2, "PBEsol": 73.4, "PBEsol on the mesh": 67.2}, "axial_b_MHz": {"HSE06": 4.46, "DD-PBE0": 4.47, "r²SCAN": 4.34, "PBEsol": 4.35, "PBEsol on the mesh": 3.86}, "principal_values_in_HSE06_MHz": [66.3, 53.4, 52.4], "axis_of_b_in_HSE06": "-0.49 0.39 0.78"}, {"nucleus": "¹¹⁵In", "count": 2, "place_Å": "-2.89 -2.90 -0.01", "from_the_nearest_atom_with_the_most_spin_Å": 4.09, "neighbours": "4 P at 2.55 to 2.62 Å", "spin_on_each_atom": {"HSE06": 0.012, "DD-PBE0": 0.013, "r²SCAN": 0.013, "PBEsol": 0.014, "PBEsol on the mesh": 0.015}, "spin_in_its_sphere_in_HSE06": {"s": 0.004, "p": 0.009, "d": 0.002}, "isotropic_a_MHz": {"HSE06": 42.7, "DD-PBE0": 45.7, "r²SCAN": 48.6, "PBEsol": 50.8, "PBEsol on the mesh": 56.8}, "axial_b_MHz": {"HSE06": 2.72, "DD-PBE0": 2.85, "r²SCAN": 2.97, "PBEsol": 2.9, "PBEsol on the mesh": 2.82}, "principal_values_in_HSE06_MHz": [48.2, 40.1, 39.9], "axis_of_b_in_HSE06": "0.58 0.51 0.64"}], "agreement_between_methods": {"about": "Each is against HSE06. The overlap is 1 − Σ|s − s′|/Σ(|s| + |s′|) over all atoms, and is 1 where their spins are the same. The counts and the mean are over the shells above that have a principal value of 5 MHz or more in HSE06, and the mean is of the changes' sizes, in the principal value whose axis lies nearest to that of HSE06's largest.", "DD-PBE0": {"overlap_of_the_atoms'_spins": 0.94, "shells_with_the_same_sign_of_a": "8 of 8", "same_strongest_shell": true, "mean_change_in_the_largest_principal_value_percent": 10}, "r²SCAN": {"overlap_of_the_atoms'_spins": 0.96, "shells_with_the_same_sign_of_a": "8 of 8", "same_strongest_shell": true, "mean_change_in_the_largest_principal_value_percent": 8}, "PBEsol": {"overlap_of_the_atoms'_spins": 0.88, "shells_with_the_same_sign_of_a": "8 of 8", "same_strongest_shell": true, "mean_change_in_the_largest_principal_value_percent": 22}}, "host_crystal": {"space_group": "F-43m", "primitive_cell_Å": ["2.9534 -2.9534 0.0000", "-2.9534 0.0000 -2.9533", "2.9534 2.9534 0.0000"], "supercell_matrix": [[-3, -6, -3], [-3, 0, 3], [-3, 0, -3]], "nearest_image_Å": 17.7}, "run_times": ["a rough start in PBEsol or PBEsol+U, an HSE06 relaxation, and the couplings in HSE06 and then in the three other methods, and in PBEsol on a mesh, in VASP (216 atoms): 35,541 s on 32 vCPUs (AMD EPYC).", "a rough start in PBEsol or PBEsol+U and an HSE06 relaxation of the other state, in VASP (216 atoms): 32,416 s on 32 vCPUs (AMD EPYC)."]}